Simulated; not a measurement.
{"formula": "PNF2", "space_group": "Cmc2_1", "property": "core-level shift in X-ray photoemission", "of": {"line": "N 1s", "reference": "TiN, in space group 225"}, "method": {"name": "r²SCAN without spin–orbit coupling, with a core electron taken out of one atom in a supercell of 48 atoms, and the valence electrons relaxed (ΔSCF). Our own script subtracts the reference crystal's result", "program": "VASP 6.6.1, with our DFT code and pydefect 0.10.1 for a charged supercell's images", "known_error": "Our only tests on halides were five lines of Cl, Br and I, whose shifts lay from 0.3 eV below rough measured ones to 1.7 above them, and in oxides with a gap most shifts were about 1 eV too high."}, "notes": ["The hole leaves the supercell charged. The screening part includes a correction of +1.05 eV for its periodic images, with the electrons' permittivity of 2.0 to 2.7 that our DFT code gives in r²SCAN.", "Counted from the valence band's top, as the known error's measurements of such crystals are too, a shift tells as much of that top as of the atom's charge. Counted from the Fermi level, as most spectra are, the line would lie higher by up to that top's real distance from the conduction band. The top is r²SCAN's, whose error differs between kinds of state, so a small shift between two crystals with unlike tops may be the functional's.", "A positive shift is a higher binding energy than the reference's. The initial-state part is from the level's depth in the ground state, and the screening part is positive where the hole is screened less well than in the reference. Satellites, vibrations and surfaces are left out.", "The level's depth is from the crystal's own cell, and the screening part from two runs of the supercell with the same settings, with the hole and without. There the hole's atom is a species of its own, and the others may have softer PAW files.", "The reference was calculated at its measured structure.", "The remaining notes are on the crystal's structure and ground state.", "The gap of a halide in r²SCAN+rVV10 is typically 25 to 35% too narrow, by our tests."], "structure": {"cell": {"a": 8.373, "b": 5.143, "c": 4.907}, "sites": [["P", "4a", 0, 0.144, 0], ["N", "4a", 0, 0.0999, 0.3135], ["F", "8b", 0.1399, 0.3279, 0.9304]], "relaxed_in": "r²SCAN+rVV10", "starting_structure": "a calculated one from the Materials Project"}, "values": {"binding_energy_from_the_valence_band_top_eV": 396.14, "binding_energy_shift_eV": -1.03, "initial_state_part_eV": -3.89, "screening_part_eV": 2.85, "counted_from": "the valence band's top", "reference_counted_from": "the Fermi level"}, "ground_state": {"method": "r²SCAN+rVV10", "program": "our DFT code", "energy_above_hull_meV_per_atom": 0, "magnetic_order": "none"}, "run_times": {"this_property": ["Our DFT code, r²SCAN DFPT permittivity and Born charges with their ground state (8 atoms, 96 k-points, further k-points of its own for the field's response): 9 s on 4 vCPUs (AMD EPYC).", "pydefect, image-charge correction: 2 s on 4 vCPUs (Intel Xeon).", "Its runs, timed or not, include those on its reference."]}}